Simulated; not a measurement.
{"formula": "TmCd", "space_group": "Pm-3m", "property": "Bader charges", "method": {"name": "r²SCAN, with Bader's analysis of the density", "program": "our DFT code", "known_error": "In our tests on ten compounds of lanthanides with 4f in the core, our DFT code's charge on the lanthanide was 0.03 to 0.08 e higher than VASP's, and no other element's differed by more."}, "notes": ["A Bader charge is not an oxidation state: in a salt it's usually smaller, and in an alloy it also counts how the atoms share the space.", "Our own script averages the atoms' charges, and gives any maximum of the density on a bond between two like atoms of a non-metal or metalloid to those atoms.", "Electrons between the atoms, as in an electride, count as an atom's unless the density has a maximum there.", "The remaining notes are on the crystal's structure and ground state.", "Tm is calculated as trivalent, with its 4f electrons held in the core, so their moment and levels are left out. Its PAW file is pslibrary's, regenerated with an added f projector that was set by agreement with VASP."], "values": {"mean_charges_e": {"Tm": 1.41, "Cd": -1.41}, "mean_basin_volumes_Å3": {"Tm": 18.4, "Cd": 30.9}}, "structure": {"cell": {"a": 3.668}, "sites": [["Tm", "1a", 0, 0, 0], ["Cd", "1b", 0.5, 0.5, 0.5]], "relaxed_in": "r²SCAN", "starting_structure": "a measured one from the Crystallography Open Database"}, "ground_state": {"method": "r²SCAN", "program": "our DFT code", "energy_above_hull_meV_per_atom": 0, "magnetic_order_without_4f_moments": "none"}, "run_times": {"this_property": ["Our DFT code, r²SCAN single point with Bader charges (2 atoms, 4,394 k-points): 7 s on 4 vCPUs (Intel Xeon)."]}}